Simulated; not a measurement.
{"step": "Al(CH2CHCH2)(C2H5)* → Al(C2H5)* + CH2CHCH2*", "face": "IrAl(110)", "about": "Part of a network of reactions for the thermal atomic layer deposition of IrAl on itself. The slab was cut from the crystal at rev-vdW-DF2's lattice (a = 3.006 Å), and is 6.5 Å thick, with its lowest 50% of atoms held and Al and Ir outermost. In rev-vdW-DF2 it had the lowest surface energy, by only 1 to 3%, of 8 endings of 5 low-index faces that aren't polar, each in its smallest cell, at chemical potentials midway between those of the film's equilibria with its two neighbouring solids. In rev-vdW-DF2's tests of this slab with Cl, CO and an adatom, a finer k-mesh than the energies' moved an energy of adsorption by up to 0.04 eV (2.2%), a wider cell (where the site was the same) by 0.02 eV (1.0%), and more held layers by 0.08 eV (4.1%), where the percentages are of those energies' mean size.", "method": "Plane-wave PAW DFT in our DFT code. rev-vdW-DF2 made the structures and vibrations, from starts that learned potentials proposed, and r²SCAN+rVV10, optB88-vdW and RPBE are single points on those structures. optB88-vdW is close kin to rev-vdW-DF2, so their agreement shows little, and RPBE has no dispersion, so it binds large fragments too weakly. A star marks what is adsorbed. Each fragment is alone in its cell on a clean face, where a film that grows is crowded and rough. Energies are electronic, with no zero-point energy unless they say so. The slab is Al32Ir32, with its lowest 32 atoms held, in a cell of 1.02 nm² by 25 Å, with a dipole correction. Its k-mesh is 2×2 shifted for structures and 3×3 for energies, which are extrapolated from a Gaussian smearing of 0.2 eV. Each energy had a search for lower electronic states. rev-vdW-DF2's also tested for a magnet, and the other methods have spin only where it found one. Wavenumbers are with the slab held still, so by the reduced mass the stretch of a bond to one of its atoms is too low, by up to about half where that atom is much the lighter. Reactants and products are each at their lowest found, and apart, from runs that aren't among those timed here. Atoms count as bonded within 1.22 times the sum of their covalent radii plus 0.1 Å, and hollows of different stacking aren't told apart.", "search": "The learned potential PET-MAD began 32 scans, and refined the lowest, which it also tried at 24 other places. Another learned potential climbed from 32 copies of the lowest tops. DFT tried 1 of the lowest paths, and a lower one may exist. Moves between sites and conformers are taken to be faster than the step. One calculator jumped between all these structures, which is the likely cause of any warning on its trajectory's energy.", "known_errors": ["Against 15 barriers of small molecules on Ru, Rh, Ir and NiAl, derived from measurements (three are those of functionals that match molecular beams, one of them RPBE), the mean absolute error was 0.41 eV (46% of the mean size) in rev-vdW-DF2, 0.50 (55%) in r²SCAN+rVV10, 0.35 (39%) in optB88-vdW and 0.16 (18%) in RPBE. On average rev-vdW-DF2 put the 7 from the gas 0.56 eV (77%) too low, the 5 splittings on the surface 0.29 eV (31%) too low and the 3 recombinations 0.28 eV (22%) too high. In rev-vdW-DF2, 29 differences between them of over 0.2 eV (0.87 on average) were 58% off, and 86% had the right sign. So rev-vdW-DF2 missed our pass mark (0.2 eV and 25%, with differences under 50% off and 85% right in sign). RPBE met it. Trends between faces are barely tested. No measured case had a halogen, a precursor or a large ligand, or was on Mo or a silicide.", "In all 26 whole reactions that were checked against tabulated enthalpies (of metal halides, carbonyls and RuO₄), all four methods put the way from the gaseous precursor to the film too far uphill, by a mean 1.6 to 1.9 eV a molecule (47% to 57% of the mean size). Their spread doesn't show this error, and how it's shared among the steps is unknown.", "A random 162 steps were searched again on PET-MAD alone, about three times as hard and from another seed. In rev-vdW-DF2 its top was over 0.1 eV lower (about 14% of a typical barrier) in 24, and that much higher in 11. Only 10 of the lower ones were converged saddles that lead to the products, and those were at most 0.5 eV lower.", "As a test of the program alone, VASP made r²SCAN+rVV10 single points on the same structures for 1099 steps of smaller fragments without spin. Its barriers differed from our DFT code's by a mean 0.004 eV (0.6% of their mean size), and by at most 0.03."], "outcome": "The top is a saddle that was converged on DFT's forces, with a negative curvature along its mode. DFT relaxations from its two sides gave the structures before and after it. Those could stop at 0.05 eV/Å, so either may be a shelf and no true minimum.", "top_above_the_reactants_eV": {"rev-vdW-DF2": 0.27, "r²SCAN+rVV10": 0.26, "optB88-vdW": 0.29, "RPBE": 0.27, "range": "0.03 eV, 11% of their mean size (0.03 eV without RPBE)"}, "reaction_energy_eV": {"rev-vdW-DF2": -0.51, "r²SCAN+rVV10": -0.51, "optB88-vdW": -0.47, "RPBE": -0.68, "range": "0.21 eV, 39% of their mean size (0.04 eV without RPBE)", "signs": "agree"}, "rates": {"about": "By transition-state theory, at kT/h over the highest in free energy of the top and the two sides, with no tunnelling, diffusion or count of equivalent paths. Where two fragments meet, a constant is per site, and is to be multiplied by both coverages. The adsorbate's atoms vibrate harmonically on a rigid slab, with imaginary modes and those under 50 cm⁻¹ raised to that, which understates the entropy of what is loosely bound.", "°C": [200, 300, 400], "forward": {"rev-vdW-DF2_zero_point_change_to_the_top_eV": -0.03, "rev-vdW-DF2_prefactor_over_the_top_at_300_°C_per_s": "7.8e+12", "log10_rate_constant_per_s": {"rev-vdW-DF2": [10.3, 10.8, 11.1], "r²SCAN+rVV10": [10.4, 10.8, 11.2], "optB88-vdW": [10.0, 10.6, 10.9], "RPBE": [10.2, 10.7, 11.1], "range": [0.4, 0.2, 0.3], "range_without_RPBE": [0.4, 0.2, 0.3]}}, "backward": {"rev-vdW-DF2_zero_point_change_to_the_top_eV": -0.05, "rev-vdW-DF2_prefactor_over_the_top_at_300_°C_per_s": "1.8e+12", "log10_rate_constant_per_s": {"rev-vdW-DF2": [4.5, 5.8, 6.8], "r²SCAN+rVV10": [4.6, 5.9, 6.9], "optB88-vdW": [4.7, 6.0, 7.0], "RPBE": [2.7, 4.4, 5.6], "range": [2.0, 1.6, 1.4], "range_without_RPBE": [0.2, 0.2, 0.2]}}}, "in_rev-vdW-DF2": {"apart": {"Al(CH2CHCH2)(C2H5)*": "Al to 2 Al and 2 Ir; C to 1 Al; C to 1 Ir (×2)", "Al(C2H5)*": "Al to 2 Al and 2 Ir", "CH2CHCH2*": "C to 1 Ir (×3)"}, "along_the_path": {"before": {"eV_against_the_top_on_the_structures_mesh": -0.28, "parting_Al1–C9_Å": 2.18, "bonded": "Al to 2 Al and 2 Ir; C to 1 Al; C to 1 Ir (×2)"}, "top": {"eV_against_the_top_on_the_structures_mesh": 0.0, "parting_Al1–C9_Å": 2.94, "bonded": "Al to 2 Al and 2 Ir; C to 1 Al; C to 1 Ir (×2)"}, "after": {"eV_against_the_top_on_the_structures_mesh": -0.69, "parting_Al1–C9_Å": 4.2, "bonded": "Al to 2 Al and 2 Ir; C to 1 Ir (×3)"}}, "at_the_top": {"bonds_to_the_slab_Å": {"Al1–Ir(s)": [2.47, 2.47], "Al1–Al(s)": [2.75, 2.91], "C9–Al(s)": [2.14], "C12–Ir(s)": [2.23], "C14–Ir(s)": [2.21]}, "own_bonds_Å": {"Al1–C2": 1.97, "C2–C5": 1.54, "C9–C12": 1.49, "C12–C14": 1.43}, "bader_charge_e": 0.55, "bader_charges_e": {"Al1": 1.96, "C2": -0.67, "C5": 0.03, "C9": -0.53, "C12": -0.1, "C14": -0.14}, "work_function_eV": {"clean": 5.22, "with_it": 4.43}, "d_band_centre_of_the_bonded_atoms_when_clean_eV": -1.69, "largest_move_of_a_slab_atom_Å": 0.15, "wavenumbers_cm-1": "135i 42 56 83 113 131 169 176 220 225 288 300 375 437 475 524 597 622 798 883 896 916 926 956 960 967 999 1144 1159 1169 1210 1319 1365 1380 1391 1426 1442 1455 2835 2912 2919 2920 2960 2975 2977 2985 2990 3052", "structure_Å": "Al1 0.00 0.00 1.78; C2 -0.29 0.19 3.71; H3 0.61 0.61 4.19; H4 -0.45 -0.80 4.17; C5 -1.51 1.10 3.97; H6 -2.43 0.69 3.52; H7 -1.37 2.11 3.54; H8 -1.70 1.23 5.05; C9 2.34 -1.77 1.99; H10 1.66 -1.52 2.82; H11 2.58 -2.85 2.09; C12 3.58 -0.95 1.94; H13 3.47 0.09 2.28; C14 4.90 -1.51 2.01; H15 5.00 -2.56 2.31; H16 5.70 -0.87 2.38; Al(s) -1.79 1.33 -0.09; Al(s) 1.72 -1.23 0.01; Ir(s) 0.85 1.27 -0.17; Ir(s) -0.92 -1.18 -0.19; Ir(s) 4.41 -1.16 -0.12"}}, "run_times": ["a search for a fragment's poses with the learned potential PET-MAD (80 atoms): 885 s on 16 vCPUs (AMD EPYC).", "a search for a step's saddles with the learned potential PET-MAD (80 atoms): 581 s on 16 vCPUs (AMD EPYC).", "rev-vdW-DF2 search for a saddle and its ends in our DFT code, with the learned potential PET-MAD choosing the steps (80 atoms): 295 s on 16 vCPUs (AMD EPYC).", "rev-vdW-DF2 relaxation of a slab in our DFT code (64 atoms): 18 s on 16 vCPUs (AMD EPYC).", "rev-vdW-DF2 single point on a slab in our DFT code, with a search for lower electronic states, 3 runs (64 to 80 atoms): 13 to 288 s each on 16 vCPUs (AMD EPYC).", "r²SCAN+rVV10 single point on a slab in our DFT code, with a search for lower electronic states, 2 runs (64 to 80 atoms): 79 to 92 s each on 16 vCPUs (AMD EPYC).", "optB88-vdW single point on a slab in our DFT code, with a search for lower electronic states, 2 runs (64 to 80 atoms): 30 to 104 s each on 16 vCPUs (AMD EPYC, Intel Xeon).", "RPBE single point on a slab in our DFT code, with a search for lower electronic states, 2 runs (64 to 80 atoms): 19 to 28 s each on 16 vCPUs (AMD EPYC).", "searches for saddles and their ends with a learned potential, and not DFT (80 atoms): 14 s on one shared H100.", "rev-vdW-DF2 force constants of an adsorbate by finite differences in our DFT code, 3 runs (80 atoms): 353 to 498 s each on 16 vCPUs (AMD EPYC, Intel Xeon)."]}